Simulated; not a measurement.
{"formula": "LiGd2IrO6", "space_group": "P2_1/c", "property": "plasma frequency and Fermi velocity", "method": {"name": "r²SCAN", "program": "The DFT code and BoltzTraP2 26.3.1", "known_error": "In our tests on 28 metals, its plasma frequencies missed the measured ones by 13% in the median and were mostly too high, most of all in the magnets Fe and FeSn, at 1.7 and 2.6 times the measured."}, "notes": ["BoltzTraP2 interpolated the bands from 660 irreducible k-points. The sums over the Fermi surface are at 300 K, without spin–orbit coupling. The plasma frequency is Drude's, unscreened. All electrons are taken to have one mean free path λ, which isn't calculated. Correlations that make electrons heavier are left out.", "These are the figures of the magnetic order that is given, and can change much with that order.", "The remaining notes are on the crystal's structure and ground state.", "The ground state's two gaps alone don't show whether spin–orbit coupling has inverted the bands.", "Without a U, r²SCAN can turn an insulating oxide or halide with moments into a metal.", "The magnetic orders were compared without spin–orbit coupling, which is strong on Ir, and can change which is lowest.", "r²SCAN can give a metal moments that are too large, or that the real one lacks, and can choose the wrong order."], "caution": "Some of these results are doubtful; see the notes after them.", "structure": {"cell": {"a": 5.305, "b": 5.711, "c": 9.162, "beta": 123.47}, "sites": [["Li", "2a", 0, 0, 0], ["Gd", "4e", 0.2254, 0.0782, 0.7447], ["Ir", "2d", 0.5, 0, 0.5], ["O", "4e", 0.139, 0.1847, 0.4464], ["O", "4e", 0.2747, 0.7114, 0.4437], ["O", "4e", 0.3595, 0.0372, 0.2504]], "relaxed_in": "r²SCAN", "starting_structure": "a guess, made by putting other elements into another crystal's structure, and relaxing or resizing it with learned potentials"}, "values": {"plasma_frequency_eV": 0.23, "rms_fermi_velocity_1e5_m_per_s": 0.82, "resistivity_times_mean_free_path_1e-16_ohm_m2": 853, "lowest_plasma_frequency_eV": 0.16, "highest_plasma_frequency_eV": 0.29, "resistivity_times_mean_free_path_along_best_axis_1e-16_ohm_m2": 579, "resistivity_times_mean_free_path_along_worst_axis_1e-16_ohm_m2": null, "spin_polarisation_of_current_percent": 100}, "ground_state": {"method": "r²SCAN", "program": "dft", "energy_above_hull_meV_per_atom": 0, "magnetic_order": "ferrimagnetic", "kind_of_order_is_decided_in_this_method": false}, "notes_on_the_results": {"notes": ["The plasma frequency is 0.29 eV along b, 0.21 at 10° from c and 0.16 at 10° from the normal to the bc plane, with a root mean square of 0.23.", "The resistivity times λ is 579 × 10⁻¹⁶ Ω m² along b, 893 at 4° from c and 1500 at 4° from the normal to the bc plane, with a harmonic mean of 853. A product of over 999 isn't given as a value, since it is only rough, and the k-mesh's noise can make it far too low.", "The mean plasma frequency is 0.23 eV for the majority spin and 0.00 eV for the minority spin, which add in squares. In these sums the two spins have 0.03 and 0.00 states per eV and atom. With one relaxation time, the current's spin polarisation is 100%, in favour of the majority spin.", "A plasma frequency under 0.2 eV may be mostly the k-mesh's noise.", "In this method it has few carriers, whose number rests on a slight overlap of the bands, so these figures are only rough.", "The remaining notes are on the crystal's structure and ground state.", "The magnetic order is undecided, since the lowest states are too close to rank with confidence.", "The gap depends on the order: in r²SCAN and on the same k-points, another state, with opposed spins and no net moment, has a gap of 0.26 eV.", "By the formula's charges, its Ir has four 5d electrons, and in an octahedron spin–orbit coupling usually leaves such an ion with no moment (J = 0). So the real crystal may well have no moments on Ir, and no order of them. In our tests K₂OsBr₆ and Ba₂YIrO₆ kept their moments even with the coupling, though both are really non-magnetic (Warzanowski et al., doi:10.1103/PhysRevB.108.125120, 2023; and Hammerath et al., arXiv:1707.06027, 2017)."]}, "run_times": {"this_property": ["r²SCAN single point with band energies, 9 runs (20 atoms, 420 k-points, spin-polarised): from 47 s (bands at 160 k-points) to 1.9 min (bands at 220 k-points) on 16 vCPUs, summing to 13 min.", "BoltzTraP2, band interpolation and Boltzmann transport, 3 runs (20 atoms, 8 bands): from 3 s (100 irreducible k-points) to 4 s (660 irreducible k-points) on 4 vCPUs (Intel Xeon), summing to 10 s.", "Together these used 3.4 vCPU-hours."]}}